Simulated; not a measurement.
{"formula": "C2H9NO6P2", "space_group": "P-1", "property": "phonon spectrum", "method": {"name": "harmonic phonons by finite displacements in r²SCAN+rVV10", "program": "Our DFT code for the forces and phonopy 4.13 for the dynamical matrices, with our own scripts for the force constants, their interpolation and the sums", "known_error": "In our tests of r²SCAN, 11 of 136 crystals with a measured structure had an imaginary mode, and in 7 crystals whose lowest mode was at 20i to 73i cm⁻¹, VASP's lay within 9 cm⁻¹ of it. Those tests had phonopy's usual interpolation, and not this one, which hasn't been tested against measurement. It's least sure for the softest sound waves, which it can make too stiff or too soft, above all in layers, chains or molecules."}, "notes": ["The force constants are from frozen waves at 8 distinct wavevectors, on a superlattice that is at least 11 Å across.", "The LO–TO splitting is from Born charges and ε∞ found by perturbation theory in our DFT code with r²SCAN.", "The optical frequencies at Γ are without the shift of the longitudinal modes.", "The zone's boundary is listed only where a wave doubles the cell.", "A negative frequency is an imaginary one.", "Wavevectors q are in the reciprocal axes of the conventional cell.", "The remaining notes are on the crystal's structure and ground state.", "The gap in r²SCAN+rVV10 is typically 20 to 30% too narrow, by our tests."], "caution": "Some of these results are doubtful; see the notes after them.", "values": {"has_imaginary_modes": true, "most_imaginary_frequency_cm-1": -737, "most_imaginary_at": "Γ", "highest_frequency_cm-1": 3417, "optical_frequencies_at_gamma_cm-1": [-737, 50, 67, 85, 106, 114, 128, 134, 138, 142, 164, 171, 175, 178, 191, 201, 215, 217, 224, 233, 237, 241, 247, 264, 268, 286, 290, 291, 309, 309, 339, 341, 377, 387, 402, 419, 439, 449, 473, 486, 496, 505, 509, 525, 540, 559, 618, 635, 661, 690, 737, 782, 816, 904, 907, 934, 950, 950, 958, 973, 977, 992, 992, 1057, 1061, 1069, 1069, 1094, 1094, 1098, 1107, 1115, 1120, 1127, 1147, 1160, 1166, 1188, 1206, 1206, 1224, 1224, 1247, 1254, 1259, 1271, 1318, 1402, 1408, 1453, 1474, 1477, 1483, 1484, 1487, 1546, 1551, 1612, 1618, 1629, 1631, 1740, 1743, 2474, 2648, 3035, 3036, 3040, 3041, 3109, 3110, 3153, 3153, 3329, 3329, 3411, 3413], "highest_longitudinal_frequency_at_gamma_cm-1": 3417, "frequencies_at_zone_boundary_cm-1": {"q = (0, 0, 1/2)": [-731, 20, 24, 40, 56, 59, 91, 98, 120, 128, 130, 134, 144, 166, 170, 182, 184, 197, 204, 210, 218, 225, 235, 236, 243, 253, 259, 278, 286, 290, 302, 319, 330, 337, 338, 371, 384, 415, 442, 448, 467, 473, 476, 498, 506, 524, 530, 537, 566, 618, 640, 662, 690, 776, 783, 902, 903, 937, 942, 951, 953, 955, 976, 987, 992, 1005, 1054, 1063, 1069, 1088, 1094, 1097, 1098, 1106, 1119, 1124, 1127, 1144, 1152, 1183, 1199, 1206, 1208, 1219, 1232, 1250, 1254, 1267, 1311, 1320, 1402, 1409, 1453, 1474, 1479, 1484, 1486, 1502, 1546, 1554, 1613, 1623, 1632, 1650, 1738, 1749, 2474, 2731, 3036, 3036, 3041, 3041, 3109, 3110, 3153, 3154, 3329, 3330, 3413, 3414], "q = (1/2, 1/2, 0)": [-728, -128, 49, 56, 66, 78, 110, 112, 120, 128, 141, 146, 154, 161, 164, 174, 181, 191, 202, 202, 218, 223, 234, 241, 241, 257, 265, 269, 272, 282, 284, 300, 309, 321, 328, 360, 378, 421, 440, 446, 455, 472, 476, 491, 502, 516, 528, 538, 552, 623, 630, 644, 651, 688, 790, 819, 896, 901, 923, 936, 954, 964, 982, 991, 994, 1006, 1052, 1058, 1064, 1069, 1094, 1096, 1098, 1099, 1108, 1112, 1132, 1157, 1162, 1167, 1206, 1209, 1218, 1238, 1244, 1248, 1256, 1267, 1282, 1324, 1402, 1409, 1456, 1473, 1476, 1481, 1483, 1484, 1550, 1550, 1602, 1613, 1625, 1629, 1809, 1845, 2481, 2578, 3035, 3037, 3049, 3050, 3109, 3110, 3153, 3153, 3331, 3332, 3410, 3412], "q = (1/2, 1/2, 1/2)": [-728, -122, 45, 65, 73, 73, 107, 111, 123, 129, 133, 146, 150, 162, 169, 174, 182, 185, 190, 206, 220, 222, 236, 238, 241, 258, 262, 274, 275, 289, 290, 302, 310, 323, 343, 346, 366, 421, 444, 448, 461, 466, 471, 493, 495, 519, 524, 542, 552, 621, 633, 643, 653, 687, 787, 823, 896, 900, 928, 936, 948, 968, 978, 991, 995, 1004, 1050, 1060, 1066, 1067, 1084, 1096, 1097, 1109, 1109, 1115, 1131, 1145, 1156, 1195, 1201, 1208, 1208, 1243, 1244, 1247, 1258, 1271, 1275, 1324, 1401, 1409, 1456, 1475, 1476, 1480, 1484, 1484, 1549, 1552, 1601, 1616, 1623, 1629, 1812, 1838, 2481, 2580, 3035, 3037, 3049, 3051, 3110, 3110, 3153, 3153, 3331, 3332, 3410, 3412], "q = (0, 1/2, 0)": [-409, -303, 21, 69, 74, 78, 87, 98, 106, 120, 134, 147, 148, 168, 169, 174, 183, 192, 194, 205, 210, 225, 235, 236, 240, 244, 263, 267, 274, 280, 311, 313, 319, 327, 328, 338, 380, 406, 435, 443, 456, 466, 487, 500, 503, 529, 538, 538, 566, 572, 636, 644, 666, 709, 794, 797, 896, 901, 926, 945, 955, 956, 988, 991, 992, 994, 1054, 1061, 1062, 1066, 1096, 1099, 1107, 1107, 1114, 1115, 1119, 1133, 1159, 1169, 1204, 1209, 1219, 1219, 1233, 1240, 1258, 1261, 1283, 1318, 1403, 1409, 1453, 1463, 1474, 1481, 1483, 1486, 1550, 1557, 1602, 1612, 1621, 1629, 1838, 1937, 2479, 2603, 3035, 3037, 3042, 3046, 3109, 3110, 3153, 3154, 3330, 3330, 3411, 3414], "q = (0, 1/2, 1/2)": [-404, -305, 54, 64, 66, 77, 87, 98, 104, 125, 131, 146, 161, 165, 165, 172, 186, 191, 194, 210, 214, 228, 233, 235, 242, 250, 257, 264, 272, 272, 290, 313, 322, 327, 333, 357, 383, 407, 440, 442, 452, 458, 485, 500, 510, 517, 539, 544, 562, 574, 637, 643, 666, 709, 794, 798, 897, 901, 926, 944, 955, 955, 987, 990, 992, 993, 1051, 1060, 1063, 1077, 1083, 1100, 1101, 1108, 1110, 1119, 1128, 1133, 1153, 1171, 1202, 1211, 1219, 1220, 1228, 1244, 1259, 1266, 1281, 1318, 1404, 1409, 1453, 1464, 1475, 1480, 1483, 1486, 1549, 1559, 1602, 1615, 1619, 1630, 1870, 1886, 2479, 2612, 3035, 3037, 3042, 3046, 3109, 3110, 3153, 3154, 3330, 3331, 3411, 3415], "q = (1/2, 0, 1/2)": [-377, -120, 45, 67, 68, 88, 97, 99, 115, 123, 132, 149, 151, 159, 167, 175, 185, 190, 192, 205, 213, 221, 238, 241, 249, 256, 267, 273, 277, 285, 302, 309, 321, 326, 351, 372, 373, 387, 435, 456, 465, 467, 480, 492, 505, 506, 532, 535, 546, 553, 633, 637, 665, 723, 782, 788, 905, 907, 931, 942, 956, 964, 969, 971, 993, 994, 1058, 1066, 1069, 1079, 1080, 1096, 1097, 1105, 1108, 1122, 1127, 1128, 1164, 1180, 1198, 1199, 1221, 1229, 1244, 1245, 1264, 1285, 1302, 1322, 1402, 1411, 1452, 1468, 1474, 1479, 1484, 1485, 1548, 1554, 1608, 1613, 1629, 1652, 1739, 1755, 2480, 2586, 3035, 3037, 3057, 3057, 3109, 3110, 3153, 3153, 3331, 3331, 3411, 3413], "q = (1/2, 0, 0)": [-340, -151, 38, 67, 82, 85, 98, 99, 113, 120, 132, 140, 150, 151, 179, 180, 186, 188, 196, 198, 219, 220, 232, 238, 244, 248, 258, 277, 283, 287, 299, 316, 319, 321, 343, 361, 376, 407, 408, 459, 471, 476, 480, 495, 503, 514, 528, 531, 544, 557, 631, 638, 665, 720, 785, 786, 904, 908, 933, 942, 955, 964, 970, 971, 993, 994, 1061, 1065, 1069, 1073, 1086, 1092, 1097, 1097, 1114, 1115, 1125, 1150, 1156, 1180, 1197, 1198, 1214, 1237, 1244, 1245, 1269, 1272, 1310, 1322, 1402, 1410, 1452, 1468, 1474, 1478, 1484, 1485, 1549, 1552, 1608, 1612, 1637, 1644, 1746, 1749, 2480, 2584, 3035, 3037, 3056, 3057, 3109, 3110, 3153, 3153, 3331, 3331, 3411, 3412]}, "dispersion_cm-1": {"(ζ, 0, 0)": {"ζ = 0": [-495, 0, 0, 0, 50, 68, 85, 106, 114, 129, 134, 139, 142, 164, 171, 175, 179, "…", 3153, 3329, 3331, 3412, 3413], "ζ = 1/4*": [-433, 30, 45, 64, 72, 82, 99, 107, 115, 118, 125, 134, 154, 159, 168, "…", 3153, 3330, 3331, 3411, 3413], "ζ = 1/2": [-340, -151, 38, 67, 82, 85, 99, 99, 113, 120, 132, 140, 150, 151, 179, "…", 3153, 3331, 3331, 3411, 3413]}, "(0, ζ, 0)": {"ζ = 0": [-613, 0, 0, 0, 50, 72, 85, 106, 114, 128, 134, 140, 142, 164, 175, 177, 189, "…", 3154, 3329, 3331, 3413, 3414], "ζ = 1/4*": [-548, -70, 26, 44, 57, 79, 93, 98, 113, 125, 134, 140, 156, 167, 172, "…", 3154, 3330, 3331, 3412, 3414], "ζ = 1/2": [-409, -303, 21, 69, 74, 78, 87, 98, 106, 120, 134, 147, 148, 168, 169, "…", 3154, 3330, 3331, 3411, 3414]}, "(0, 0, ζ)": {"ζ = 0": [-731, 0, 0, 0, 50, 68, 85, 110, 114, 128, 134, 140, 142, 164, 175, 177, 190, "…", 3153, 3329, 3330, 3413, 3414], "ζ = 1/4*": [-731, 13, 17, 36, 46, 64, 88, 103, 118, 129, 132, 137, 142, 165, 172, "…", 3153, 3329, 3330, 3413, 3414], "ζ = 11/24*": [-731, 20, 24, 40, 55, 60, 91, 98, 120, 128, 130, 134, 144, 166, 170, "…", 3153, 3329, 3330, 3413, 3414], "ζ = 1/2": [-731, 20, 24, 40, 56, 59, 91, 98, 120, 128, 130, 134, 144, 166, 170, "…", 3153, 3329, 3330, 3413, 3414]}}, "density_of_states": {"bin_width_cm-1": 200, "percent_of_modes": [14, 15, 10, 5, 9, 12, 8, 8, 4, 1, 0, 0, 1, 0, 0, 7, 2, 2], "percent_imaginary": 1.5}, "mean_frequency_cm-1": null, "zero_point_energy_meV_per_atom": null, "vibrational_entropy_J_per_K_mol_atoms": null, "isochoric_heat_capacity_J_per_K_mol_atoms": null}, "structure": {"cell": {"a": 5.51, "b": 5.865, "c": 11.196, "alpha": 83.16, "beta": 82.23, "gamma": 76.93}, "sites": [["C", "2i", 0.1104, 0.8265, 0.6396], ["C", "2i", 0.2004, 0.6448, 0.7425], ["H", "1a", 0, 0, 0], ["H", "1e", 0.5, 0.5, 0], ["H", "2i", 0.0352, 0.3953, 0.8621], ["H", "2i", 0.0524, 0.0443, 0.3267], ["H", "2i", 0.0585, 0.7421, 0.5678], ["H", "2i", 0.0633, 0.5517, 0.2752], ["H", "2i", 0.1695, 0.3561, 0.1774], ["H", "2i", 0.2585, 0.9181, 0.6023], ["H", "2i", 0.338, 0.3536, 0.5138], ["H", "2i", 0.4543, 0.9288, 0.1956], ["P", "2i", 0.2852, 0.7785, 0.8684], ["P", "2i", 0.4631, 0.4199, 0.6812], ["O", "2i", 0.075, 0.9924, 0.8942], ["O", "2i", 0.2933, 0.5894, 0.9749], ["O", "2i", 0.3391, 0.2846, 0.6029], ["O", "2i", 0.3368, 0.4668, 0.3889], ["O", "2i", 0.4427, 0.7457, 0.2108], ["O", "2i", 0.4624, 0.1579, 0.1742], ["N", "2i", 0.0091, 0.4772, 0.2073]], "relaxed_in": "r²SCAN+rVV10", "starting_structure": "a measured one from the Crystallography Open Database"}, "ground_state": {"method": "r²SCAN+rVV10", "program": "our DFT code", "energy_above_hull_meV_per_atom": 76, "magnetic_order": "none"}, "notes_on_the_results": {"notes": ["For the interpolation, each force constant, apart from the dipoles' part, which is summed by Ewald's method, is shared among its pair's periodic images, with weights that fall as the seventh power of their distance, and the shares are then adjusted to meet Born and Huang's conditions of rotational invariance and zero stress. That leaves the modes at the superlattice's own wavevectors as they were calculated.", "There are imaginary modes at 8 of the 8 wavevectors that were calculated. The lowest calculated mode is 737i cm⁻¹ at Γ. It has 75% of its kinetic energy on H and 16% on P. H moves furthest. So the crystal would distort at 0 K, unless zero-point motion prevents it. Heat can make such a structure stable, which harmonic phonons can't show.", "The sums over the modes don't count as values, since they need every mode to be real. With every imaginary mode, which is 1.5% of all, taken as a real one of the same size, the sums over the zone give a mean frequency of 1035 cm⁻¹, a zero-point energy of 192.6 meV per atom, and at 298 K an entropy of 10.4 and a heat capacity of 10.3 J/(K·mol of atoms). The lowest gap in the spectrum runs from 1011 to 1050 cm⁻¹.", "The dispersion's lines are in the reciprocal axes of the conventional cell, and run from Γ up to the wave that doubles the primitive cell. A point with * is interpolated, which is least sure for the lowest branches, and can make a real mode imaginary, or an imaginary one real. At ζ = 0 the longitudinal modes have their shift for that direction. Only the lowest and the highest modes are listed, and … stands for the rest."]}, "run_times": {"this_property": ["Our DFT code, r²SCAN+rVV10 single point, 556 runs: from 4 s (40 atoms, 32 k-points) to 37 s (80 atoms, 16 k-points) on 16 vCPUs, summing to 2.6 h.", "Our DFT code, r²SCAN DFPT permittivity and Born charges with their ground state (40 atoms, 32 k-points, further k-points of its own for the field's response): 25 s on 16 vCPUs (Intel Xeon).", "phonopy, phonon spectrum and thermal properties from given force constants (40 atoms): 19 s on 4 vCPUs (AMD EPYC).", "phonopy, phonon spectrum and thermal properties from given force constants (40 atoms): 4.9 min on 1 vCPU (Intel Xeon).", "phonopy, phonon density of states from given force constants (40 atoms): 73 s on 1 vCPU (Intel Xeon).", "phonopy, phonon dispersion from given force constants (40 atoms): 3 s on 1 vCPU (Intel Xeon).", "Together these used 41 vCPU-hours."]}}